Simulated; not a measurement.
{"series": "on bare Ru(0001): first WL₆ dissociates at its bond to L; and in this step the fragment gives L to the face", "what_changes": "the ligand L", "about": "These values are gathered from the members' own records, and the series may have further members that aren't given here. A pair of members is compared in the methods that have both. The methods disagree on it if two put it in opposite orders, each by more than any stated margin, and it's otherwise too close to tell if one is within that margin. Signs are counted likewise. A percentage is null where the mean size is within the margin. Agreement between methods doesn't show that they're right.", "quantities": [{"quantity": "the barrier from the lowest earlier minimum on the surface to the saddle, in eV", "methods_and_checks": ["Plane-wave PAW DFT on slabs in the DFT code, with no zero-point terms. A learned potential proposed the structures, r²SCAN+rVV10 converged them, and any other method is a single point on those. This sort of step hasn't been checked against measurements. Where 17 of our saddles' energies from the gas were set against experiments, mostly for small molecules on silicon and metals, r²SCAN+rVV10 was off by 0.38 eV on average (70% of their mean size), and too low in 16. On the same structures the error was 0.30 eV (55%) in rev-vdW-DF2, 0.28 eV (51%) in RPBE. RPBE has no dispersion term, so can put a state that dispersion binds, as it does a large adsorbed molecule, far too high. The methods' agreement is therefore also counted without it."], "members": [{"member": "CO", "note": "Its own record lists a doubt. Its saddle is very loose, or another motion's.", "r²SCAN+rVV10": 0.33, "rev-vdW-DF2": 0.32, "RPBE": 0.16}, {"member": "F", "r²SCAN+rVV10": 0.22, "rev-vdW-DF2": 0.14, "RPBE": -0.06}], "agreement": {"margin": 0.03, "all methods but RPBE": {"on_each_member's_sign": {"agree": 2, "disagree": 0}, "on_each_pair's_order": {"agree": 1, "disagree": 0}}, "all methods": {"on_each_member's_sign": {"agree": 1, "disagree": 1}, "on_each_pair's_order": {"agree": 1, "disagree": 0}}, "rev-vdW-DF2 against r²SCAN+rVV10": {"on_each_member's_sign": {"agree": 2, "disagree": 0}, "on_each_pair's_order": {"agree": 1, "disagree": 0}, "mean_difference": -0.045, "mean_absolute_difference_as_percent_of_the_mean_size": 16.4, "mean_absolute_difference_in_changes_between_members_as_percent_of_their_mean_size": 63.6}, "RPBE against r²SCAN+rVV10": {"on_each_member's_sign": {"agree": 1, "disagree": 1}, "on_each_pair's_order": {"agree": 1, "disagree": 0}, "mean_difference": -0.225, "mean_absolute_difference_as_percent_of_the_mean_size": 81.8, "mean_absolute_difference_in_changes_between_members_as_percent_of_their_mean_size": 100.0}}}, {"quantity": "the largest rise on the whole way from the reactants to the products, any desorption included, in eV", "methods_and_checks": ["Plane-wave PAW DFT on slabs in the DFT code, with no zero-point terms. A learned potential proposed the structures, r²SCAN+rVV10 converged them, and any other method is a single point on those. This sort of step hasn't been checked against measurements. Where 17 of our saddles' energies from the gas were set against experiments, mostly for small molecules on silicon and metals, r²SCAN+rVV10 was off by 0.38 eV on average (70% of their mean size), and too low in 16. On the same structures the error was 0.30 eV (55%) in rev-vdW-DF2, 0.28 eV (51%) in RPBE. RPBE has no dispersion term, so can put a state that dispersion binds, as it does a large adsorbed molecule, far too high. The methods' agreement is therefore also counted without it."], "members": [{"member": "CO", "note": "Its own record lists a doubt. Its saddle is very loose, or another motion's.", "r²SCAN+rVV10": 0.33, "rev-vdW-DF2": 0.32, "RPBE": 0.16}, {"member": "F", "r²SCAN+rVV10": 0.22, "rev-vdW-DF2": 0.14, "RPBE": 0.0}], "agreement": {"margin": 0.03, "all methods but RPBE": {"on_each_member's_sign": {"agree": 2, "disagree": 0}, "on_each_pair's_order": {"agree": 1, "disagree": 0}}, "all methods": {"on_each_member's_sign": {"agree": 1, "disagree": 0, "too_close_to_tell": 1}, "on_each_pair's_order": {"agree": 1, "disagree": 0}}, "rev-vdW-DF2 against r²SCAN+rVV10": {"on_each_member's_sign": {"agree": 2, "disagree": 0}, "on_each_pair's_order": {"agree": 1, "disagree": 0}, "mean_difference": -0.045, "mean_absolute_difference_as_percent_of_the_mean_size": 16.4, "mean_absolute_difference_in_changes_between_members_as_percent_of_their_mean_size": 63.6}, "RPBE against r²SCAN+rVV10": {"on_each_member's_sign": {"agree": 1, "disagree": 0, "too_close_to_tell": 1}, "on_each_pair's_order": {"agree": 1, "disagree": 0}, "mean_difference": -0.195, "mean_absolute_difference_as_percent_of_the_mean_size": 70.9, "mean_absolute_difference_in_changes_between_members_as_percent_of_their_mean_size": 45.5}}}, {"quantity": "the reaction energy, in eV"}]}